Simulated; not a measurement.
{"formula": "Gd3YO6", "space_group": "Cmc2_1", "property": "orbital make-up of the electronic states", "method": {"name": "r²SCAN, with Löwdin's projections of the states", "program": "our DFT code", "known_error": "In our tests on 61 crystals, our DFT code and VASP agreed within 0.05 eV on a centre and 1 point on a share nine times in ten, but another choice of orbitals often changes a share by 10 to 60% of itself, and typically moves a centre by 0.1 eV, or by 0.3 for an early metal's d and 0.7 for a metal's p."}, "notes": ["Our DFT code projects the states on free atoms' orbitals, made orthogonal by Löwdin's method, and our own script averages over energy, so counts and shares are approximate.", "A shell's centre is the mean energy of the middle 80% of its filled states, over all its element's atoms, and its marks are the means around their 10% and 90% points. Its count includes its share of the bonds, so a formally empty shell has one too.", "What a shell has below the lowest energy that is counted, as in the 2s bands of N, O and F, is left out, so its count can be short.", "r²SCAN puts Gd's filled 4f states about 3 eV too high, and its empty ones too low.", "Energies are from the valence-band top, and states are counted down to −12 eV. A shell may have gaps between its marks, so its centre is a mean and needn't be a level. Weight in a distant band can pull a mark far out, and the centre too.", "The shares of the highest filled and the lowest empty state are means over any states that are degenerate with them. Those within 0.3 eV can differ, since a flatter band nearby can outweigh that state.", "The rest of the states lies in shells that aren't named, such as most elements' outer s, or in no orbital, as between the atoms. At the lowest empty state it is so large that the named shells are a poor description. Most metals' empty p shells aren't projected on, so their neighbours' counts and shares take in part of that weight.", "The d shells of Gd and Y are wide enough to take in part of the neighbours' states, so their weight in the filled states can be too high.", "These states are calculated without spin–orbit coupling, which would split Gd 4f.", "The remaining notes are on the crystal's structure and ground state.", "The gap in r²SCAN is typically 20 to 30% too narrow, by our tests.", "r²SCAN can choose the wrong magnetic order, or give one to a crystal that really has none."], "caution": "The crystal's structure or ground state is in some doubt; see the notes after the results.", "values": {"filled_shells": {"Gd 5d": {"electrons_per_atom": 1.2, "centre_eV": -2.17, "lower_mark_eV": -3.1, "upper_mark_eV": -0.9}, "Gd 4f": {"electrons_per_atom": 7.1, "centre_eV": -2.08, "lower_mark_eV": -2.5, "upper_mark_eV": -1.3}, "Y 4d": {"electrons_per_atom": 1.2, "centre_eV": -2.24, "lower_mark_eV": -3.2, "upper_mark_eV": -0.9}, "O 2p": {"electrons_per_atom": 4.9, "centre_eV": -1.63, "lower_mark_eV": -2.9, "upper_mark_eV": -0.4}}, "shares_within_0.3_eV_of_the_valence_band_top_percent": {"O 2p": 84, "Gd 4f": 10, "Gd 5d": 2, "Y 4d": 1, "the rest": 3}, "shares_within_0.3_eV_of_the_conduction_band_bottom_percent": {"Gd 5d": 35, "Y 4d": 25, "Gd 4f": 24, "O 2p": 7, "the rest": 9}, "shares_of_the_highest_filled_state_percent": {"O 2p": 84, "Gd 4f": 12, "Gd 5d": 2, "Y 4d": 1, "the rest": 2}, "shares_of_the_lowest_empty_state_percent": {"Gd 4f": 16, "Y 4d": 14, "Gd 5d": 5, "O 2p": 5, "the rest": 61}}, "structure": {"cell": {"a": 9.054, "b": 11.255, "c": 5.751}, "sites": [["Gd", "4a", 0, 0.1023, 0], ["Gd", "8b", 0.2008, 0.3876, 0.0547], ["Y", "4a", 0, 0.3372, 0.567], ["O", "4a", 0, 0.2774, 0.2086], ["O", "4a", 0, 0.484, 0.8416], ["O", "8b", 0.1609, 0.2411, 0.7661], ["O", "8b", 0.162, 0.0173, 0.273]], "relaxed_in": "r²SCAN", "starting_structure": "a calculated one from the Alexandria database"}, "ground_state": {"method": "r²SCAN", "program": "our DFT code", "energy_above_hull_meV_per_atom": 82, "magnetic_order": "antiferromagnetic", "kind_of_order_is_decided_in_this_method": false}, "notes_on_the_results": {"notes": ["The remaining notes are on the crystal's structure and ground state.", "Another structure of this formula, one from the Materials Project in space group R-3, lies 67 meV per atom below the crystal.", "The magnetic order is undecided, since the lowest states are too close to rank with confidence."]}, "run_times": {"this_property": ["Our DFT code, r²SCAN single point with density of states (20 atoms, 80 k-points, 640-point k-mesh for the density of states, spin-polarised): 6.0 min on 16 vCPUs (AMD EPYC)."]}}